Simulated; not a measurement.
{"formula": "GdHBr2", "space_group": "P6_3/mmc", "property": "effective masses", "method": {"name": "r²SCAN+rVV10 without spin–orbit coupling or phonons, as the bare bands' conductivity masses, averaged over each edge's carriers at 300 K", "program": "The DFT code and BoltzTraP2 26.3.1"}, "notes": ["A carrier's mass is the harmonic mean over directions.", "The distance to the next band is the least at one k-point, among the states within 0.1 eV of the edge.", "The masses are averaged over magnetic domains.", "Spin–orbit coupling on its heavy atoms can change the masses markedly.", "The moments are held in their order, which a real crystal may have lost at 300 K. Another order, even of nearly the same energy, can halve or double a heavy mass.", "Values are capped at 50 mₑ. A heavier mass is only rough, and the interpolation's noise can make it far too light.", "The magnetic cell is 4 times as large as the crystal's primitive cell. That folds the bands, so the next band can be the same one, brought from another wavevector.", "The remaining notes are on the crystal's structure and ground state.", "The gap of a halide in r²SCAN+rVV10 is typically 25 to 35% too narrow, by our tests.", "r²SCAN+rVV10 can choose the wrong magnetic order, or give one to a crystal that really has none."], "caution": "Some of these results are doubtful; see the notes after them.", "structure": {"cell": {"a": 3.863, "c": 13.978}, "sites": [["Gd", "2b", 0, 0, 0.25], ["H", "2c", "1/3", "2/3", 0.25], ["Br", "4f", "1/3", "2/3", 0.6127]], "relaxed_in": "r²SCAN+rVV10", "starting_structure": "a calculated one from the Open Quantum Materials Database"}, "values": {"electron_mass_mₑ": "over 50", "electron_masses_by_direction_mₑ": {"in the ab plane": "over 50", "along c": "over 50"}, "electron_density_of_states_mass_mₑ": 43, "effective_density_of_conduction_states_at_300_K_per_cm3": 7.2e+21, "distance_to_the_next_conduction_band_of_its_spin_eV": 0.0, "hole_mass_mₑ": 1.4, "hole_masses_by_direction_mₑ": {"in the ab plane": 1.7, "along c": 1.1}, "hole_density_of_states_mass_mₑ": 1.7, "effective_density_of_valence_states_at_300_K_per_cm3": 5.8e+19, "distance_to_the_next_valence_band_of_its_spin_eV": 0.22}, "ground_state": {"method": "r²SCAN+rVV10", "program": "dft", "energy_above_hull_meV_per_atom": 0, "magnetic_order": "antiferromagnetic"}, "notes_on_the_results": {"notes": ["Electrons: 160 mₑ in the ab plane and 1600 along c, with a harmonic mean of 230. Their density-of-states mass, with all bands and valleys, is 43.3 mₑ. Two bands of one spin meet at the edge, to within 5 meV.", "The conduction bottom is probably gadolinium's empty 4f level, as it chiefly was in 161 of the 162 similar crystals with such heavy electrons whose edges we analysed. The electrons' masses then depend strongly on where that level falls, and in one repeat a second code's was nearly three times as heavy."], "on_the_method": {"known_error": "We have no test on magnets or on bands as narrow as its electrons', whose masses depend strongly on the functional, and whose real carriers often hop as small polarons."}}, "run_times": {"this_property": ["r²SCAN+rVV10 single point with band energies, 9 runs (32 atoms, 108 k-points, spin-polarised): from 45 s (bands at 24 k-points) to 3.8 min (bands at 160 k-points) on 16 vCPUs, summing to 17 min.", "BoltzTraP2, band interpolation and Boltzmann transport (32 atoms, 60 bands, 371 irreducible k-points): 25 s on 4 vCPUs (AMD EPYC).", "Together these used 4.5 vCPU-hours."]}}